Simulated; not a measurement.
{"film": "amorphous In–Ga–Zn oxide (In:Ga:Zn = 3:2:1)", "defect": "one added H", "method": "Plane-wave PAW DFT in VASP 6.6.1, with the potentials In_d, Ga_d_GW, Zn, O and H, at 450 eV, in a periodic amorphous cell of about 72 metal atoms, made self-consistent at the one k-point (¼, ¼, ¼). Each run begins with a rough one in PBEsol, which in a charged cell gives a BRMIX warning, as it starts from neutral atoms. Every run is a single point at a structure that r²SCAN relaxed in our DFT code, in a cell that a learned potential had quenched. A defect's structure is a minimum from a search about one site. It needn't be the lowest there, nor its charge the stable one. The cell has one defect for about 100 O, and a uniform background cancels any charge. Its O are matched to the perfect film's by the least movement, which also names any vacant site, and a distance from the defect is from the nearest of that site and its H. r²SCAN and LAK are meta-GGAs, and HSE06 is a screened hybrid. A shift is a core electron's binding energy, as XPS sees it, less its element's mean in the perfect cell. An initial-state shift has no hole, and is that of the depth of r²SCAN's 1s level, for the metals too. A shift with the hole comes from the cost in total energy of taking an electron from one atom's O 1s, In 3d, Ga 2p or Zn 2p shell and out of the cell, while the valence electrons relax, without spin, and the atoms and the other core electrons are held. That cost less the 1s level's depth is set against its mean over eight O, or two atoms of that metal, drawn at random from the perfect cell, and the difference is added to the initial-state shift. A defect's cell is aligned with the perfect one on the levels of the half of the atoms that lie furthest from the defect. The atoms described are any hydroxyl's O, the nearest metal to any H on metal and, where electrons are trapped, the nearby metal or pair of metals whose spheres gain most s electrons in r²SCAN. Beside an H, those must also match the metals that hold the electrons in our DFT code. If that leaves no O or no metal, the most changed one is added, which is that within 4 Å whose 1s level the defect moves most, up or down. In, Ga and Zn count as bonded to O within 2.65, 2.35 and 2.5 Å, and to H within 2.45, 2.2 and 2.25, and H to O within 1.3.", "film's_making": "The film is modelled by 8 cubic, periodic and stoichiometric cells of 174 atoms, with no surface and no hydrogen of their own. A learned potential cooled each from a melt, at 10 K/ps from 1,900 to 700 K, at no pressure. r²SCAN relaxed the cells to zero pressure, though a cube keeps a shear stress of about 1 GPa, and aged them: it put a vacancy (neutral, and +2) or a proton at each O, or a hydride beside each metal atom, relaxed, undid that and relaxed again, and kept any form that was over 0.04 eV lower with no O–O or metal–metal bond. A wider search can still find lower ones. A sputtered or ALD film isn't made so, and its structure may differ.", "known_errors": "An initial-state shift can have the wrong sign beside a defect: in our first 450 or so defects, r²SCAN's hole added 0.4 to 1.0 eV at a hydroxyl, and took 0.3 to 1.0 eV from a metal with trapped electrons, 0.2 ± 0.1 from a hydride's metal and 0.1 ± 0.2 from an O beside a vacancy. Beside a charged defect that was alone, with no free carriers, the shifts would be roughly 0.2 eV higher for each positive charge and lower for each negative one, which can be 100% of them, and that isn't added. The few drawn atoms leave the zero of the shifts with a hole unsure by about 0.04 eV, or 8% of a shift of 0.5 eV. In five defects' cells, a cutoff of 600 eV or four k-points moved r²SCAN's shifts by at most 0.01 eV, or 2% of their mean size. Between gases, such shifts were within about 5% of those of PySCF with all electrons, though each metal had only two or three gases. No larger cell was tried, and no second code has repeated a film.", "lab_check": "Against hydroxyls' measured O 1s shifts in eight crystalline hydroxides and oxyhydroxides, r²SCAN's were 14% (0.16 eV) off on average, mostly too small, which passes our bar of 25%. LAK's and HSE06's were 12% off. In amorphous InGaZnO₄, ZnGa₂O₄ and ZnAl₂O₄, seven separations of O 1s from a metal's line, less the same in that metal's own oxide, were 92% (0.23 eV) off in r²SCAN, which misses that bar, though the sources themselves scatter by 0.1 to 0.3 eV. The shifts of metal–metal bonds in GaSe and InSe had the right sign and were 33% too small, but are too few for a test. No shift at a vacancy or a hydride was checked.", "series": "XPS shifts: added H atoms in amorphous In–Ga–Zn oxide (In:Ga:Zn = 3:2:1)", "cell": {"name": "cell 1, site 154", "atoms_with_no_defect": "In36 Ga24 Zn12 O102", "side_Å": 13.07, "film's_density_g/cm³": 6.15}, "charge": "−1", "hydrogen_is": "a hydroxyl", "atoms_within_4_Å_of_the_defect_or_described_below,_by_their_numbers_in_this_cell,_xyz_in_Å": "H 174: 0.00 0.00 0.00; O 108: -0.29 -0.93 -0.01; O 135: 0.00 1.89 0.51; O 130: -0.73 0.64 -2.17; Zn 61: 0.11 -1.57 1.90; Ga 50: -1.47 -1.01 -1.76; In 9: -1.85 1.78 -0.72; In 34: 2.55 1.08 0.45; O 164: -2.87 -0.18 -0.76; Ga 40: -0.08 1.78 2.39; O 158: -0.19 0.06 3.03; In 8: 1.15 -2.74 -0.91; O 171: 2.33 -0.31 2.11; O 101: 1.46 -2.73 1.06; O 78: 1.80 -1.30 -2.45; In 3: 1.11 0.94 -3.00; O 154: -0.73 -2.75 -1.78; O 120: -1.77 -2.28 2.33; Ga 39: 0.70 3.65 -0.39; O 103: 1.05 2.97 -2.13; In 2: -3.36 -1.56 0.94; Ga 46: 3.01 -1.98 1.62; In 10: 3.75 -0.26 -1.78", "about_this_form": ["Its H is bonded as at charge +1, and metals nearby trap the two further electrons. Except in Ga-rich films with no In, such forms nearly always lie over their site's form at +1 in HSE06, even with the Fermi level at the conduction edge."], "atoms": [{"line": "O 1s of atom 108", "is": "a hydroxyl's O", "neighbours_(and_how_many_O_each_metal_has)": "Zn at 2.06 Å (5 O), Ga at 2.11 Å (5 O), In at 2.49 Å (6 O); H at 0.970 Å", "from_the_defect_Å": 0.97, "in_the_perfect_film": "In at 2.00 Å (6 O), In at 2.04 Å (6 O), In at 2.16 Å (6 O)", "moved_from_there_Å": 3.26, "initial-state_shift_in_r²SCAN_eV": -0.03, "of_which_the_change_from_the_perfect_film_eV": 0.61, "shift_with_the_hole_eV": {"r²SCAN": 0.64, "LAK": 0.79, "HSE06": 0.6}}, {"line": "In 3d of atom 34", "is": "a metal with a share of the trapped electrons", "neighbours": "O at 2.13, 2.17 and 2.18 Å; nearest metal In at 2.87 Å", "from_the_defect_Å": 2.81, "in_the_perfect_film": "O at 2.00, 2.12, 2.13, 2.14, 2.37 and 2.41 Å; nearest metal Ga at 2.97 Å", "moved_from_there_Å": 0.55, "s_electrons_gained_in_r²SCAN": 0.18, "initial-state_shift_in_r²SCAN_eV": 0.5, "of_which_the_change_from_the_perfect_film_eV": 0.58, "shift_with_the_hole_eV": {"r²SCAN": -0.06, "LAK": -0.02, "HSE06": -0.1}}, {"line": "In 3d of atom 10", "is": "a metal with a share of the trapped electrons", "neighbours": "O at 2.07, 2.18, 2.22, 2.31 and 2.48 Å; nearest metal In at 2.87 Å", "from_the_defect_Å": 4.16, "in_the_perfect_film": "O at 2.04, 2.04, 2.17, 2.20, 2.34 and 2.49 Å; nearest metal In at 3.07 Å", "moved_from_there_Å": 0.23, "s_electrons_gained_in_r²SCAN": 0.06, "initial-state_shift_in_r²SCAN_eV": 0.26, "of_which_the_change_from_the_perfect_film_eV": 0.51, "shift_with_the_hole_eV": {"r²SCAN": -0.16, "LAK": -0.18, "HSE06": -0.24}}], "other_atoms_within_4_Å": {"columns": "the atom (and its neighbours), its distance from the defect in Å, its initial-state shift in r²SCAN, and the change in that from the perfect film, in eV", "rows": ["O 135 (InGa2, was In2Ga2) 1.96 0.41 0.04", "O 130 (In2Ga) 2.37 -0.39 -0.10", "Zn 61 (5 O) 2.47 -0.59 -0.51", "Ga 50 (5 O, was 4 O) 2.51 -0.18 -0.15", "In 9 (6 O) 2.67 0.33 -0.05", "O 164 (In3Ga) 2.97 0.18 -0.24", "Ga 40 (4 O) 2.98 -0.05 -0.08", "O 158 (InGaZn) 3.04 -0.06 -0.08", "In 8 (6 O, was 5 O) 3.11 -0.01 -0.04", "O 171 (InGa2, was InGa2Zn) 3.16 0.06 -0.07", "O 101 (InGaZn) 3.27 -0.44 -0.49", "O 78 (In3Ga) 3.30 0.11 0.35", "In 3 (5 O, was 6 O) 3.33 0.03 0.47", "O 154 (In3Ga) 3.35 0.02 -0.30", "O 120 (In2GaZn) 3.71 -0.45 -0.15", "Ga 39 (5 O) 3.74 0.16 -0.03", "O 103 (In2Ga) 3.80 -0.17 0.11", "In 2 (6 O) 3.82 0.06 0.04", "Ga 46 (4 O) 3.95 -0.23 -0.28"]}, "initial-state_shifts_in_r²SCAN_of_the_cell's_101_O_other_than_a_hydroxyl's": {"mean_change_from_the_perfect_film_of_the_10_within_4_Å_eV": -0.09, "greatest_eV": {"here": 1.16, "at_the_same_sites_in_the_perfect_film": 1.12}, "number_over_+0.8_eV": {"here": 1, "at_the_same_sites_in_the_perfect_film": 1}}, "rough_addition_to_the_shifts_beside_the_defect_if_it_were_alone,_with_no_background_or_free_carriers,_as_a_point_charge_in_the_film's_calculated_static_permittivity_eV": -0.19, "mean_seconds_for_one_hole_on_16_vCPUs,_with_the_last_two_starting_from_r²SCAN's_orbitals": {"the start in PBEsol": 294, "r²SCAN": 574, "LAK": 698, "HSE06": 3513}, "run_times": ["r²SCAN ground state, with core levels and field gradients, in VASP, 2 runs (174 to 175 atoms): 734 to 844 s each on 16 vCPUs (AMD EPYC).", "single points with a core hole in r²SCAN, then LAK, then HSE06, in VASP, 3 runs (175 atoms): 3,769 to 5,957 s each on 16 vCPUs (AMD EPYC).", "LAK ground state, with core levels and field gradients, in VASP (175 atoms): 608 s on 16 vCPUs (Intel Xeon).", "HSE06 ground state, with core levels and field gradients, in VASP (175 atoms): 3,901 s on 16 vCPUs (AMD EPYC)."]}